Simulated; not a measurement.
{"formula": "SrGeO3", "space_group": "Pm-3m", "property": "point defect", "of": {"defect": "O vacancy"}, "method": {"name": "DD-RSH-CAM supercell at one k-point, with the atoms held where r²SCAN left them after a search in PBEsol, and corrected for its size", "program": "VASP 6.6.1, with our DFT code for the band gap and the permittivities, and pydefect 0.10.1 for the correction", "known_error": "Seven anion vacancies' levels were 0.2 eV from measured ones on average."}, "notes": ["Charges from +2 to 0 were calculated, in a supercell of 80 atoms whose images lie 10.8 Å apart. There, at one mean-value k-point, away from Γ, VASP relaxed six defect structures with PBEsol, and then, with r²SCAN, the best at each charge that the defect held. A relaxation stops, often at its first step in the second functional, once it is predicted to gain under 4 meV more in the first or 8 meV in the second, and that gain is counted. One that runs out of steps may have up to 50 meV left. The size correction (after Kumagai and Oba) uses a static permittivity of 20.", "The remaining notes are on the crystal's structure and ground state.", "The measured crystal that matches it was made under high pressure, and may be only metastable at normal pressure.", "A real form can lie above another if it is made at high pressure or temperature. DFT can also misrank two forms, as r²SCAN puts rutile above anatase, and hcp Co above bcc."], "caution": "Some of these results are doubtful; see the notes after them.", "structure": {"cell": {"a": 3.803}, "sites": [["Sr", "1a", 0, 0, 0], ["Ge", "1b", 0.5, 0.5, 0.5], ["O", "3c", 0, 0.5, 0.5]], "relaxed_in": "r²SCAN", "starting_structure": "a measured one from the Crystallography Open Database"}, "values": {"host_band_gap_eV": 3.23, "stable_charges": [2, 1, 0], "further_charges_may_be_stable": true, "transition_levels": [{"charges": "+2/+1", "above_valence_band_eV": 3.21, "below_conduction_band_eV": 0.02, "kind": "shallow donor"}, {"charges": "+1/0", "above_valence_band_eV": 3.23, "below_conduction_band_eV": 0.0, "kind": "shallow donor"}]}, "ground_state": {"method": "r²SCAN", "program": "our DFT code", "energy_above_hull_meV_per_atom": 84, "magnetic_order": "none"}, "notes_on_the_results": {"notes": ["The perfect crystal gains by a distortion that a defect or a carrier set off in another calculation, so it is probably unstable at 0 K, and these numbers are for the undistorted form.", "VASP then ran DD-RSH-CAM on three of the defect's structures and on the perfect cell, with the atoms held. Those are the states that were stable in r²SCAN or might become so, and the hybrid hasn't tested any other charge. The valence-band top is the perfect cell's highest level, moved by r²SCAN's step from its k-point to the true top, and the gap of 3.2 eV is DD-RSH-CAM's by our DFT code. DD-RSH-CAM's share of exact exchange falls from 100% at short range to 23% at long range, which is the inverse of the crystal's electronic permittivity, and is half way between at 0.3 Å.", "As the Fermi level rises through the gap, the defect's charge goes from +2 to +1, then 0. (+2/+1) is shallow: no deeper state of its electron was found, and a hydrogen-like model with a calculated band mass of 0.19 free-electron masses binds it by roughly 0.024 eV. (+1/0) is shallow: no deeper state of its electron was found, and a hydrogen-like model with a calculated band mass of 0.19 free-electron masses binds it by under 0.01 eV. No negative state was found to be stable in the gap.", "Counting from the valence-band top, the study from r²SCAN's energies, in HSE06's gap of 2.0 eV, has (+2/+1) shallow, about 0.024 eV from the conduction-band bottom by a hydrogen-like model; (+1/0) shallow, under 0.01 eV from the conduction-band bottom by a hydrogen-like model.", "At a charge of +2, its 2 nearest Ge (at first 1.90 Å away) move about 0.2 Å outwards.", "No run was made at a negative charge, since the search stops where PBEsol shows no level of the defect's own for more electrons, so such a state isn't ruled out.", "A shallow level's depth isn't the hybrid's own, since the model takes its mass and permittivity from the study in r²SCAN. In our tests on nine oxides of Zn, Cd or main-group metals, DD-RSH-CAM's gap was always wider than the measured one, by 0.7 eV on average. So this gap may be too wide, and levels may lie nearer one edge or both than is given.", "The remaining notes are on the crystal's structure and ground state.", "The crystal lies 84 meV per atom above another structure of this formula, a measured one (COD 1530475) in space group P-1.", "At its size, the gap in r²SCAN is typically 20 to 40% too narrow, by our tests, and can be under half the real one."]}, "run_times": {"this_property": ["Our DFT code, r²SCAN DFPT permittivity and Born charges with their ground state (5 atoms, 256 k-points, further k-points of its own for the field's response): 20 s on 4 vCPUs (Intel Xeon 6975P-C).", "Our DFT code, RPA@r²SCAN dielectric matrix at one q-point with its ground state (5 atoms, 2×2×2 k-mesh, 494 empty bands, 150 eV screening cutoff): 2 s on 4 vCPUs (AMD EPYC).", "Our DFT code, DD-RSH-CAM single point (5 atoms, 256 k-points): 8 s on 16 vCPUs (Intel Xeon).", "Our DFT code, r²SCAN single point (5 atoms, 256 k-points): 3 s on 4 vCPUs (AMD EPYC 9R45).", "Our DFT code, HSE06 single point (5 atoms, 256 k-points): 8 s on 16 vCPUs (Intel Xeon).", "Our DFT code, r²SCAN single point with band energies (5 atoms, 500 k-points, bands at 4 k-points): 4 s on 4 vCPUs (Intel Xeon 6975P-C).", "Our DFT code, r²SCAN DFPT Γ-point phonons, permittivity and Born charges with their ground state (5 atoms, 256 k-points, further k-points of its own for the field's response): 26 s on 4 vCPUs (Intel Xeon 6975P-C).", "pydefect, finite-size charge corrections, 7 runs: 2 to 3 s each on 4 vCPUs (AMD EPYC), summing to 16 s.", "Its runs, timed or not, include those on the perfect crystal, and the semilocal search for the defect's structures."]}}